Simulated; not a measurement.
{"formula": "KCoBr2F", "space_group": "P2_1/m", "property": "Bader charges", "method": {"name": "r²SCAN+U+rVV10 (U = 2.3 eV on Co), with Bader's analysis of the density", "program": "our DFT code", "known_error": "In our tests on over 100 crystals, our DFT code's and VASP's mean charges of an element differed by 0.01 e in the median, and by about 0.3 e at most, in perchlorates, where our DFT code's match a calculation with all the electrons."}, "notes": ["A Bader charge is not an oxidation state: in a salt it's usually smaller, and in an alloy it also counts how the atoms share the space.", "Our own script averages the atoms' charges, and gives any maximum of the density on a bond between two like atoms of a non-metal or metalloid to those atoms.", "The remaining notes are on the crystal's structure and ground state.", "In our tests on five chlorides and bromides, the gap in r²SCAN with a U was up to 1.5 eV too narrow. We have tested no fluoride, whose gap may be several eV too narrow.", "r²SCAN+U+rVV10 can choose the wrong magnetic order, or give one to a crystal that really has none."], "caution": "The crystal's structure or ground state is in some doubt; see the notes after the results.", "structure": {"cell": {"a": 7.304, "b": 3.968, "c": 9.4, "beta": 121.41}, "sites": [["K", "2e", 0.2844, 0.25, 0.1517], ["Co", "2e", 0.031, 0.25, 0.6833], ["Br", "2e", 0.2278, 0.25, 0.5146], ["Br", "2e", 0.7308, 0.25, 0.14], ["F", "2e", 0.9017, 0.25, 0.8168]], "relaxed_in": "r²SCAN+U+rVV10 (U = 2.3 eV on Co)", "starting_structure": "a calculated one from the Alexandria database"}, "values": {"mean_charges_e": {"K": 0.87, "Co": 1.23, "Br": -0.65, "F": -0.81}, "mean_basin_volumes_Å3": {"K": 20.6, "Co": 11.3, "Br": 34.2, "F": 15.9}}, "ground_state": {"method": "r²SCAN+U+rVV10", "program": "our DFT code", "energy_above_hull_meV_per_atom": 49, "magnetic_order": "antiferromagnetic"}, "notes_on_the_results": {"notes": ["The remaining notes are on the crystal's structure and ground state.", "The crystal's relaxation moved far from the starting structure."]}, "run_times": {"this_property": ["Our DFT code, r²SCAN+U+rVV10 single point with Bader charges (20 atoms, 84 k-points, spin-polarised): 74 s on 16 vCPUs (Intel Xeon)."]}}